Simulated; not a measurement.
{"formula": "Hf2Fe2Ge2C", "space_group": "C2/m", "property": "plasma frequency and Fermi velocity", "method": {"name": "r²SCAN", "program": "The DFT code and BoltzTraP2 26.3.1", "known_error": "In our tests on 28 metals, its plasma frequencies missed the measured ones by 13% in the median and were mostly too high, most of all in the magnets Fe and FeSn, at 1.7 and 2.6 times the measured."}, "notes": ["BoltzTraP2 interpolated the bands from 5729 irreducible k-points. The sums over the Fermi surface are at 300 K, without spin–orbit coupling. The plasma frequency is Drude's, unscreened. All electrons are taken to have one mean free path λ, which isn't calculated. Correlations that make electrons heavier are left out.", "These are the figures of the magnetic order that is given, and can change much with that order.", "The remaining notes are on the crystal's structure and ground state.", "r²SCAN puts the magnetic metals Cr, Fe and Co too low in energy beside many of their compounds, so one that has been made can seem unstable, most of all where that element is among its competing phases.", "r²SCAN can give a metal moments that are too large, or that the real one lacks, and can choose the wrong order."], "structure": {"cell": {"a": 10.242, "b": 3.561, "c": 6.592, "beta": 122.92}, "sites": [["Hf", "4i", 0.4408, 0, 0.724], ["Fe", "4i", 0.2057, 0, 0.0826], ["Ge", "4i", 0.1437, 0, 0.6548], ["C", "2a", 0, 0, 0]], "relaxed_in": "r²SCAN", "starting_structure": "a calculated one from the Alexandria database"}, "values": {"plasma_frequency_eV": 2.37, "rms_fermi_velocity_1e5_m_per_s": 3.34, "resistivity_times_mean_free_path_1e-16_ohm_m2": 31.6, "lowest_plasma_frequency_eV": 2.16, "highest_plasma_frequency_eV": 2.74, "resistivity_times_mean_free_path_along_best_axis_1e-16_ohm_m2": 25.0, "resistivity_times_mean_free_path_along_worst_axis_1e-16_ohm_m2": 37.8}, "ground_state": {"method": "r²SCAN", "program": "dft", "energy_above_hull_meV_per_atom": 129, "magnetic_order": "antiferromagnetic"}, "notes_on_the_results": {"notes": ["The plasma frequency is 2.74 eV at 9° from the normal to the bc plane, 2.18 along b and 2.16 at 9° from c, with a root mean square of 2.37. On their own k-mesh, these sums have 0.28 states per eV and atom at the Fermi level.", "The resistivity times λ is 25.0 × 10⁻¹⁶ Ω m² at 12° from the normal to the bc plane, 35.2 at 12° from c and 37.8 along b, with a harmonic mean of 31.6."]}, "run_times": {"this_property": ["r²SCAN single point with band energies, 20 runs (14 atoms, 420 k-points, spin-polarised): from 27 s (bands at 110 k-points) to 3.9 min (bands at 371 k-points) on 16 vCPUs, summing to 29 min.", "BoltzTraP2, band interpolation and Boltzmann transport, 4 runs (14 atoms, 12 bands): from 3 s (110 irreducible k-points) to 19 s (1,995 irreducible k-points) on 4 vCPUs (Intel Xeon), summing to 31 s.", "BoltzTraP2, band interpolation and Boltzmann transport (14 atoms, 12 bands, 5,729 irreducible k-points): 2.8 min on 32 vCPUs (AMD EPYC).", "Together these used 9.2 vCPU-hours."]}}